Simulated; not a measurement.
{"formula": "CsEuF3", "space_group": "Pm-3m", "property": "Bader charges", "method": {"name": "r²SCAN, with Bader's analysis of the density", "program": "our DFT code", "known_error": "In our tests on over 100 crystals, our DFT code's and VASP's mean charges of an element differed by 0.01 e in the median, and by about 0.3 e at most, in perchlorates, where our DFT code's match a calculation with all the electrons."}, "notes": ["A Bader charge is not an oxidation state: in a salt it's usually smaller, and in an alloy it also counts how the atoms share the space.", "Our own script averages the atoms' charges, and gives any maximum of the density on a bond between two like atoms of a non-metal or metalloid to those atoms.", "Electrons between the atoms, as in an electride, count as an atom's unless the density has a maximum there.", "The remaining notes are on the crystal's structure and ground state.", "r²SCAN can make the volume of a compound of divalent Eu 5% too small.", "r²SCAN can choose the wrong magnetic order in a metal."], "caution": "The crystal's structure or ground state is in some doubt; see the notes after the results.", "values": {"mean_charges_e": {"Cs": 0.9, "Eu": 1.68, "F": -0.86}, "mean_basin_volumes_Å3": {"Cs": 37.2, "Eu": 18.4, "F": 17.8}}, "structure": {"cell": {"a": 4.778}, "sites": [["Cs", "1a", 0, 0, 0], ["Eu", "1b", 0.5, 0.5, 0.5], ["F", "3c", 0, 0.5, 0.5]], "relaxed_in": "r²SCAN", "starting_structure": "a calculated one from the Materials Project"}, "ground_state": {"method": "r²SCAN", "program": "our DFT code", "energy_above_hull_meV_per_atom": 19, "magnetic_order": "ferromagnetic", "kind_of_order_is_decided_in_this_method": false}, "notes_on_the_results": {"notes": ["The remaining notes are on the crystal's structure and ground state.", "The magnetic order is undecided, since the lowest states are too close to rank with confidence.", "r²SCAN puts europium's filled 4f states too high, which often closes a gap, and then makes its magnetic order unreliable. In that functional the crystal's electrons nearly fill whole bands, so the real one may well be a semiconductor."]}, "run_times": {"this_property": ["Our DFT code, r²SCAN single point with Bader charges (5 atoms, 864 k-points, spin-polarised): 19 s on 4 vCPUs (AMD EPYC)."]}}